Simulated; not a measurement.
{"formula": "Y(NO3)3", "space_group": "P2_1/c", "property": "surface energy and band edges", "of": {"face": "(1 0 0)", "termination": "O, with O at 0.17 Å and N at 0.65 Å beneath it as cut"}, "method": {"name": "r²SCAN+rVV10 on a slab, with HSE06 for the band edges that are marked so", "program": "dft", "known_error": "In our tests on ten faces, ionisation energies were on average 0.4 eV off in HSE06 and 0.8 in r²SCAN, and up to 1.1 and 1.7 too low (MgO), and seven faces' affinities 0.3 and 0.4 eV off on average, and up to 0.9 and 1.2; the surface energy is untested."}, "notes": ["Layers, chains or molecules can stay where the learned potential left them, with forces under the limit, so the outer atoms' moves are unsure.", "The cut breaks no bond between nearest neighbours.", "The slab is bare and stoichiometric. A learned potential (PET-OMat) chose its cut and starting positions, from which r²SCAN+rVV10 relaxed it, with its middle held. A reconstruction may have been missed.", "The remaining notes are on the crystal's structure and ground state.", "The gap in r²SCAN+rVV10 is typically 20 to 30% too narrow, by our tests."], "values": {"surface_energy_J_per_m2": 0.12, "cleavage_energy_meV_per_A2": 15.5, "ionisation_energy_eV": 8.61, "electron_affinity_eV": 4.7, "ionisation_energy_hse06_eV": 9.59, "electron_affinity_hse06_eV": 4.23, "gap_at_face_eV": 3.91, "tensile_surface_stress_averaged_over_directions_N_per_m": 0.0, "outer_atoms_move_out_from_slab_middle_A": {"O": -0.02}}, "structure": {"cell": {"a": 10.876, "b": 6.098, "c": 9.567, "beta": 93.06}, "sites": [["Y", "4e", 0.2375, 0.178, 0.2105], ["N", "4e", 0.0075, 0.1123, 0.6715], ["N", "4e", 0.2894, 0.7288, 0.195], ["N", "4e", 0.3847, 0.2149, 0.9691], ["O", "4e", 0.0474, 0.2375, 0.5804], ["O", "4e", 0.0779, 0.07, 0.777], ["O", "4e", 0.0975, 0.5349, 0.8425], ["O", "4e", 0.2219, 0.6795, 0.6015], ["O", "4e", 0.2658, 0.2307, 0.9556], ["O", "4e", 0.3147, 0.5309, 0.1876], ["O", "4e", 0.3323, 0.6575, 0.7947], ["O", "4e", 0.4285, 0.1543, 0.085], ["O", "4e", 0.4445, 0.2385, 0.3687]], "relaxed_in": "r²SCAN+rVV10", "starting_structure": "a calculated one from the Materials Project", "slab": {"atoms": 104, "thickness_A": 21.7, "surface_cell": {"a": 6.1, "b": 9.57, "gamma": 90.0}}}, "ground_state": {"method": "r²SCAN+rVV10", "program": "dft", "energy_above_hull_meV_per_atom": 0, "magnetic_order": "none"}, "run_times": {"this_property": ["The learned potential PET-OMat, first guess at the structure, which DFT may not use (52 atoms): 18 s on 4 vCPUs (AMD EPYC).", "The learned potential PET-OMat, screening and relaxations of candidate slabs, 5 runs: from 11 s (at most 128 atoms) to 21 min (at most 200 atoms, 7 faces) on 16 vCPUs (AMD EPYC), summing to 44 min.", "r²SCAN+rVV10 relaxation in a fixed cell, 5 runs (cell with vacuum): from 24 s (52 atoms, 6 k-points, 7 steps) to 2.7 min (156 atoms, 3 k-points, 11 steps) on 16 vCPUs (AMD EPYC), summing to 7.4 min.", "r²SCAN+rVV10 single point, 9 runs: from 8 s (52 atoms, 24 k-points) to 73 s (156 atoms, 8 k-points, cell with vacuum) on 16 vCPUs (AMD EPYC), summing to 4.9 min.", "r²SCAN+rVV10 single point (52 atoms, 36 k-points): 18 s on 16 vCPUs (AMD EPYC).", "r²SCAN+rVV10 single point with band energies, 4 runs: from 8 s (52 atoms, 12 k-points, bands at 1 k-point) to 2.5 min (156 atoms, 8 k-points, bands at 17 k-points, cell with vacuum) on 16 vCPUs (AMD EPYC), summing to 3.7 min.", "HSE06 single point (52 atoms, 12 k-points): 34 s on 16 vCPUs (AMD EPYC).", "HSE06 single point, 2 runs (cell with vacuum): 49 s (52 atoms, 4 k-points) and 80 s (104 atoms, 2 k-points) on 16 vCPUs (AMD EPYC).", "Together these used 17 vCPU-hours.", "These runs were for 3 cuts of its faces together."]}}